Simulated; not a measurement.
{"material": "amorphous SiO₂/largely crystalline HfO₂ with an oxide layer of 50% Al and 50% Y", "family": "dipole layers between amorphous silica and largely crystalline hafnia", "design": {"dopant": "Y", "codopant": "Al", "share": 50}, "added_cations_1e14_per_cm2": {"Al": 3.63, "Y": 3.63}, "method": "Learned potentials made this structure. NEP89 quenched the two films, and PET-MAD relaxed them, and then, with every mass set to 25 u, melted the middle of the stack at 5000 K, held it at 3200 K for 4.5 ps, cooled it to 1400 K in 9 ps and then to 100 K, and relaxed it. r²SCAN at 500 eV (PAW, Γ point, dipole correction) then relaxed it for up to 12 steps, towards 0.12 eV/Å. Atoms tagged 0 stayed where the potentials put them, and those tagged 2 moved as one body. The undoped stacks' and crystalline oxides' values were calculated beforehand in the DFT code, with the same PAW files. A threshold shift is the vacuum step of a blank, which is the same stack with a layer of HfO₂, less this stack's.", "check_against_measurements": "This method missed its check: for six elements, differences between mean shifts were 0.32 V off, where 0.25 was allowed and predicting no change gives 0.44. That supports a large change's direction, and not its size. The other quantities are unchecked. Measured with Al alone, in other stacks: +40 mV for each 10¹⁴/cm² (Suarez-Segovia et al., IEEE Electron Device Letters), and +0.12 V for 0.56 nm of its oxide (Zheng et al., IEEE Transactions on Electron Devices, 2022). Measured with Y alone, in other stacks: −0.14 V for 0.1 nm of its oxide, and −0.22 V for 0.7 nm (Zheng et al., IEEE Transactions on Electron Devices, 2022).", "limits": "There is no silicon channel, gate metal or fixed charge, and the layer was put at the interface by hand. The potentials have no explicit long-range electrostatics. PET-MAD's energies favour large dipoles more than r²SCAN's do, so it probably exaggerates differences between layers. The slab's free faces can set its gap. The melt's height is fixed by an assumed volume for each oxide, which the added thickness mostly repeats.", "note": "This is one small glass. Its step scatters from glass to glass by 0.6 to 1.2 V, depending on the layer, so only the mean of many is a prediction. A state's shares are as the DFT code divides it among the atoms, and another division would give other shares.", "zero_of_the_shifts": "The blank only adds HfO₂ to HfO₂, which should shift nothing, yet its vacuum step lies 0.26 ± 0.05 V from that of the stack with no layer, for an unknown cause. So the zero of these shifts is unsure by about that much, and those from the blank were mostly more negative than the measured ones. This layer's mean shift is negative from the blank and positive from the stack with no layer, so the calculation doesn't show which way it moves a threshold.", "threshold_shift_of_all_cells_V": {"mean": -0.181, "standard_error": 0.07, "cells": 128, "mean_from_the_stack_with_no_layer": 0.084}, "r2SCAN": {"vacuum_step_hafnia_less_silica_eV": -1.373, "slab_gap_eV": 4.455, "highest_filled_state_shares": {"O": 0.94, "Si": 0.0, "Hf": 0.05, "Y": 0.0, "Al": 0.0}, "lowest_empty_state_shares": {"O": 0.4, "Si": 0.0, "Hf": 0.59, "Y": 0.0, "Al": 0.0}, "threshold_shift_V": 0.144, "largest_force_left_eV_per_angstrom": 0.398, "dopants": {"Al": {"effective_coordination_number": 4.53, "oxygen_bond_angstrom": 1.839, "share_of_its_oxygens_on_Si": 0.29, "share_of_its_oxygens_on_Hf": 0.71}, "Y": {"effective_coordination_number": 4.75, "oxygen_bond_angstrom": 2.251, "share_of_its_oxygens_on_Si": 0.37, "share_of_its_oxygens_on_Hf": 0.74}}, "Si_O_Si_bridges": 42, "oxygens_on_one_Si": 11, "O_O_bonds": 0}, "structure_from_the_learned_potentials": {"cell_angstrom": [10.5, 10.5, 29.0], "elements": "O Si O O Si Si O O O O O Si O Si O Si O O Si O O O O Si Si O Si O Si O Si O O O Si Si O O Si O O O Si O Si O Si Si Si O O O Si Si O O O Si O O O O O O O Si O O O O O O O O O Hf Hf O O O O O O O O Hf O O O O O O O Hf O O O O O O Hf Hf O O O O Hf O Hf Hf O O O Hf Hf O O O O Hf O O O Hf O Hf O O O Hf Hf Hf O Hf O Hf O Hf Hf Hf Hf O O Hf O O Y Al O O Y O O Al Al Y O O O O O Y O Al", "tags": "10000011001001100010110110111100101010111001000100110000111000100000101021221112222212211222121221111221111112211112122111212222222222111122111111111111111111111111", "positions_angstrom": [[8.323, 9.559, 9.797], [5.124, 1.172, 6.391], [5.323, 3.706, 8.729], [8.865, 1.651, 6.094], [7.66, 2.62, 6.613], [10.136, 1.412, 7.064], [2.901, 1.892, 14.298], [2.11, 2.446, 11.88], [8.237, 4.099, 6.361], [4.528, 6.225, 8.735], [0.441, 7.897, 12.427], [8.641, 9.618, 8.221], [7.549, 8.554, 5.37], [5.295, 0.673, 11.254], [0.481, 0.78, 13.374], [0.167, 6.698, 8.755], [8.772, 8.165, 7.519], [3.753, 8.69, 9.196], [2.913, 9.985, 9.588], [9.89, 0.076, 7.943], [0.532, 4.023, 10.184], [3.408, 4.766, 19.068], [0.75, 8.021, 7.959], [9.649, 7.284, 11.668], [1.988, 8.506, 11.963], [2.434, 0.303, 8.255], [7.232, 8.845, 10.762], [8.207, 8.014, 11.794], [0.493, 1.929, 12.295], [3.409, 4.47, 10.191], [5.025, 7.752, 8.78], [9.002, 6.321, 5.551], [6.181, 1.759, 10.435], [10.246, 2.674, 8.093], [7.817, 4.498, 11.682], [6.013, 2.256, 8.926], [6.544, 5.358, 11.353], [3.163, 4.462, 7.332], [9.925, 2.97, 9.785], [2.399, 9.384, 13.257], [6.279, 9.906, 11.556], [3.552, 1.296, 6.011], [1.809, 5.321, 7.03], [3.101, 7.411, 11.644], [9.44, 5.14, 6.579], [1.423, 5.681, 8.583], [2.34, 0.419, 6.645], [0.124, 4.892, 13.057], [8.935, 7.883, 5.911], [7.305, 10.165, 7.497], [1.76, 9.498, 10.64], [10.395, 3.268, 13.107], [4.047, 4.688, 8.724], [1.264, 8.144, 6.41], [5.156, 1.198, 8.029], [0.493, 4.634, 6.309], [6.217, 7.926, 9.892], [3.519, 2.409, 12.91], [8.536, 3.653, 10.461], [9.471, 5.82, 8.057], [0.996, 1.225, 6.239], [10.416, 8.448, 5.506], [9.358, 5.672, 12.188], [2.024, 6.709, 6.163], [6.22, 2.295, 5.901], [6.49, 9.203, 6.448], [7.465, 2.416, 8.217], [5.609, 8.139, 7.304], [10.111, 7.165, 10.15], [2.268, 9.375, 6.123], [10.249, 1.712, 10.85], [5.518, 10.246, 5.714], [4.519, 4.99, 23.58], [0.239, 6.692, 17.817], [7.003, 10.238, 21.813], [8.478, 3.239, 23.2], [9.542, 6.621, 19.495], [8.458, 2.358, 16.496], [0.061, 5.412, 14.581], [1.753, 3.236, 21.814], [4.521, 8.488, 23.577], [7.0, 3.24, 21.817], [9.726, 3.247, 21.612], [4.521, 1.488, 23.578], [7.8, 5.226, 16.39], [5.888, 4.99, 22.107], [4.478, 10.241, 21.62], [1.17, 8.674, 15.835], [8.566, 4.809, 19.144], [1.753, 6.735, 21.816], [2.079, 1.484, 23.628], [9.773, 1.491, 23.566], [5.784, 1.56, 19.816], [0.64, 4.986, 22.099], [5.6, 8.847, 17.183], [7.333, 8.49, 23.628], [2.078, 4.983, 23.629], [7.682, 10.13, 18.579], [2.502, 7.266, 19.328], [2.676, 10.087, 18.434], [1.496, 1.368, 18.234], [0.643, 8.485, 22.097], [4.475, 6.741, 21.622], [5.71, 5.047, 20.095], [5.553, 1.415, 16.783], [1.526, 5.192, 12.364], [7.228, 1.79, 17.905], [3.382, 2.203, 18.186], [4.442, 10.44, 17.428], [0.643, 1.485, 22.096], [7.334, 1.488, 23.627], [5.053, 4.445, 15.691], [2.757, 6.948, 16.986], [9.454, 0.003, 19.54], [4.438, 6.646, 19.533], [2.079, 8.487, 23.628], [0.023, 8.511, 19.804], [7.002, 6.738, 21.818], [1.756, 10.236, 21.811], [1.697, 5.263, 18.284], [5.653, 8.297, 19.894], [5.596, 6.288, 17.881], [9.772, 4.991, 23.573], [4.829, 3.256, 19.486], [9.773, 8.487, 23.568], [8.479, 6.737, 23.201], [4.473, 3.244, 21.622], [9.726, 6.74, 21.612], [7.331, 4.988, 23.63], [3.224, 3.235, 23.206], [8.479, 10.237, 23.198], [5.89, 1.488, 22.106], [9.729, 10.239, 21.612], [3.226, 10.235, 23.204], [7.92, 7.262, 18.595], [6.798, 4.691, 14.825], [0.559, 1.392, 20.011], [1.789, 10.448, 14.782], [3.225, 6.735, 23.206], [5.891, 8.489, 22.106], [1.406, 8.494, 18.076], [0.435, 5.021, 19.988], [8.724, 1.942, 19.342], [1.628, 6.672, 15.349], [7.721, 3.872, 13.174], [3.245, 6.628, 14.363], [4.525, 5.963, 12.406], [6.755, 8.576, 18.532], [4.032, 3.908, 12.928], [1.233, 1.61, 16.228], [4.823, 6.943, 15.94], [4.724, 1.372, 12.582], [3.505, 10.254, 15.798], [9.712, 3.457, 19.644], [1.988, 4.147, 11.041], [10.282, 3.312, 16.003], [1.864, 4.603, 16.337], [6.048, 6.364, 14.143], [3.959, 0.403, 10.407], [0.15, 10.277, 17.971], [0.438, 3.343, 18.186], [3.586, 2.997, 16.065], [6.342, 3.597, 18.156], [7.123, 5.274, 18.079]]}, "structure_after_r2SCAN": {"cell_angstrom": [10.5, 10.5, 29.0], "elements": "O Si O O Si Si O O O O O Si O Si O Si O O Si O O O O Si Si O Si O Si O Si O O O Si Si O O Si O O O Si O Si O Si Si Si O O O Si Si O O O Si O O O O O O O Si O O O O O O O O O Hf Hf O O O O O O O O Hf O O O O O O O Hf O O O O O O Hf Hf O O O O Hf O Hf Hf O O O Hf Hf O O O O Hf O O O Hf O Hf O O O Hf Hf Hf O Hf O Hf O Hf Hf Hf Hf O O Hf O O Y Al O O Y O O Al Al Y O O O O O Y O Al", "tags": "10000011001001100010110110111100101010111001000100110000111000100000101021221112222212211222121221111221111112211112122111212222222222111122111111111111111111111111", "positions_angstrom": [[8.326, 9.536, 9.796], [5.124, 1.172, 6.391], [5.323, 3.706, 8.729], [8.865, 1.651, 6.094], [7.66, 2.62, 6.613], [10.136, 1.412, 7.064], [2.717, 1.64, 14.136], [1.966, 2.037, 11.721], [8.237, 4.099, 6.361], [4.528, 6.225, 8.735], [0.448, 7.803, 12.42], [8.641, 9.618, 8.221], [7.549, 8.554, 5.37], [5.31, 0.638, 11.242], [0.283, 0.472, 13.211], [0.167, 6.698, 8.755], [8.772, 8.165, 7.519], [3.753, 8.69, 9.196], [2.904, 9.974, 9.583], [9.89, 0.076, 7.943], [0.633, 3.864, 10.281], [3.153, 4.38, 18.812], [0.75, 8.021, 7.959], [9.642, 7.223, 11.652], [1.996, 8.411, 11.902], [2.434, 0.303, 8.255], [7.243, 8.816, 10.758], [8.202, 7.959, 11.787], [0.361, 1.648, 12.151], [3.339, 4.499, 10.141], [5.025, 7.752, 8.78], [9.002, 6.321, 5.551], [6.179, 1.745, 10.432], [10.246, 2.674, 8.093], [7.801, 4.45, 11.529], [6.013, 2.256, 8.926], [6.468, 5.23, 11.252], [3.163, 4.462, 7.332], [9.973, 2.933, 9.762], [2.489, 9.278, 13.178], [6.299, 9.885, 11.553], [3.552, 1.296, 6.011], [1.809, 5.321, 7.03], [3.051, 7.278, 11.536], [9.44, 5.14, 6.579], [1.423, 5.681, 8.583], [2.34, 0.419, 6.645], [-0.077, 4.657, 12.946], [8.935, 7.883, 5.911], [7.305, 10.165, 7.497], [1.753, 9.456, 10.622], [10.343, 3.014, 13.004], [4.047, 4.688, 8.724], [1.264, 8.144, 6.41], [5.156, 1.198, 8.029], [0.493, 4.634, 6.309], [6.218, 7.91, 9.89], [3.322, 2.131, 12.751], [8.573, 3.671, 10.321], [9.471, 5.82, 8.057], [0.996, 1.225, 6.239], [10.416, 8.448, 5.506], [9.28, 5.59, 12.052], [2.024, 6.709, 6.163], [6.22, 2.295, 5.901], [6.49, 9.203, 6.448], [7.465, 2.416, 8.217], [5.609, 8.139, 7.304], [10.096, 7.177, 10.135], [2.268, 9.375, 6.123], [10.084, 1.575, 10.719], [5.518, 10.246, 5.714], [4.236, 4.629, 23.284], [-0.012, 6.343, 17.56], [6.72, 9.878, 21.517], [8.195, 2.879, 22.904], [9.282, 6.258, 19.203], [8.177, 2.189, 16.08], [-0.257, 5.134, 14.475], [1.47, 2.875, 21.518], [4.238, 8.127, 23.281], [6.717, 2.88, 21.521], [9.442, 2.887, 21.316], [4.238, 1.128, 23.281], [7.521, 4.998, 16.289], [5.605, 4.629, 21.811], [4.195, 9.88, 21.324], [0.988, 8.326, 15.543], [8.286, 4.444, 18.926], [1.47, 6.375, 21.52], [1.796, 1.123, 23.331], [9.49, 1.13, 23.27], [5.38, 1.097, 19.437], [0.357, 4.626, 21.803], [5.306, 8.638, 17.04], [7.05, 8.13, 23.332], [1.795, 4.623, 23.333], [7.466, 9.769, 18.299], [2.209, 6.838, 19.053], [2.362, 9.708, 18.404], [1.228, 0.999, 17.945], [0.36, 8.124, 21.801], [4.192, 6.381, 21.326], [5.498, 4.728, 19.772], [5.322, 1.036, 16.573], [1.365, 5.077, 12.445], [7.035, 1.536, 17.498], [3.138, 1.796, 18.027], [4.211, 10.244, 17.615], [0.36, 1.125, 21.8], [7.051, 1.128, 23.331], [5.028, 3.694, 15.041], [2.534, 6.687, 16.71], [9.216, -0.365, 19.238], [4.147, 6.292, 19.241], [1.796, 8.126, 23.332], [-0.259, 8.166, 19.513], [6.719, 6.378, 21.522], [1.473, 9.876, 21.515], [1.454, 4.915, 17.989], [5.344, 7.972, 19.617], [5.236, 5.935, 17.553], [9.489, 4.631, 23.277], [4.563, 2.904, 19.232], [9.49, 8.127, 23.272], [8.196, 6.377, 22.905], [4.19, 2.884, 21.326], [9.443, 6.379, 21.316], [7.048, 4.628, 23.334], [2.941, 2.874, 22.91], [8.196, 9.877, 22.902], [5.607, 1.128, 21.81], [9.446, 9.879, 21.316], [2.942, 9.874, 22.907], [7.569, 6.868, 18.422], [6.744, 4.45, 14.63], [0.263, 1.064, 19.71], [1.576, 10.166, 14.678], [2.942, 6.374, 22.91], [5.608, 8.129, 21.809], [1.179, 8.142, 17.777], [0.167, 4.66, 19.701], [8.463, 1.607, 18.986], [1.511, 6.298, 15.029], [7.791, 3.762, 12.992], [3.194, 6.373, 14.154], [4.444, 5.789, 12.258], [6.506, 8.262, 18.313], [3.548, 3.69, 12.48], [0.909, 1.295, 15.974], [4.672, 6.926, 15.71], [4.716, 1.32, 12.573], [3.117, 10.217, 15.991], [9.458, 3.104, 19.339], [2.11, 3.973, 11.213], [10.117, 3.035, 15.681], [1.712, 4.302, 16.048], [5.9, 6.136, 14.035], [3.968, 0.384, 10.397], [-0.102, 9.918, 17.648], [0.204, 3.01, 17.893], [3.581, 2.508, 15.883], [6.034, 3.258, 17.863], [6.797, 4.98, 17.936]]}, "run_times": ["melt and quench of 2 cells with the learned potential PET-MAD, 64 runs (164 atoms): 1,967 to 5,320 s each on 4 vCPUs (AMD EPYC, Intel Xeon).", "r²SCAN relaxation, 128 runs (164 atoms): 101 to 835 s each on 16 vCPUs (AMD EPYC, Intel Xeon).", "HSE06 single point, 4 runs (164 atoms): 487 to 615 s each on 16 vCPUs (AMD EPYC)."]}